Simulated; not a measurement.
{"formula": "CaScSe2", "space_group": "R-3m", "property": "Bader charges", "method": {"name": "r²SCAN, with Bader's analysis of the density", "program": "our DFT code", "known_error": "In our tests on over 100 crystals, our DFT code's and VASP's mean charges of an element differed by 0.01 e in the median, and by about 0.3 e at most, in perchlorates, where our DFT code's match a calculation with all the electrons."}, "notes": ["A Bader charge is not an oxidation state: in a salt it's usually smaller, and in an alloy it also counts how the atoms share the space.", "Our own script averages the atoms' charges, and gives any maximum of the density on a bond between two like atoms of a non-metal or metalloid to those atoms.", "Electrons between the atoms, as in an electride, count as an atom's unless the density has a maximum there."], "values": {"mean_charges_e": {"Ca": 1.43, "Sc": 1.64, "Se": -1.53}, "mean_basin_volumes_Å3": {"Ca": 13.5, "Sc": 11.8, "Se": 32.9}}, "structure": {"cell": {"a": 3.981, "c": 19.925}, "sites": [["Ca", "3a", 0, 0, 0], ["Sc", "3b", 0, 0, 0.5], ["Se", "6c", 0, 0, 0.2442]], "relaxed_in": "r²SCAN", "starting_structure": "a calculated one from the Alexandria database"}, "ground_state": {"method": "r²SCAN", "program": "our DFT code", "energy_above_hull_meV_per_atom": 50, "magnetic_order": "none"}, "run_times": {"this_property": ["Our DFT code, r²SCAN single point with Bader charges (4 atoms, 2,704 k-points): 21 s on 4 vCPUs (Intel Xeon)."]}}